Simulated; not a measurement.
{"formula": "Ga2AsP", "space_group": "R3m", "property": "dielectric response", "method": {"name": "r²SCAN perturbation theory, at 0 K", "program": "dft", "known_error": "In our tests against measurements, in r²SCAN, electronic permittivities of main-group and closed-shell compounds were typically 4% too high (65 crystals), and static ones under 20 were 4% off (85, mostly measured at room temperature)."}, "notes": ["In our tests on crystals that have gaps under 1.5 eV and no Pb or Bi, the electronic permittivity was up to 40% off.", "The indices and the reflectance, at normal incidence, hold well below the gap and above the vibrations, and the polarisability is by Clausius and Mossotti's relation. A single permittivity is a mean over directions, and the single index and the reflectance follow from the mean electronic permittivity. The principal indices are listed lowest first, and the birefringence is their spread.", "Tensors have x along a and y in the plane of a and b, and a Born tensor is that of the atom at its site's listed position, with a row for each direction of the field. An element's sites are numbered in the structure's order.", "The listed frequencies are harmonic, at Γ and transverse, with each degenerate set given once. Stability away from Γ wasn't calculated.", "The static permittivity is for a cell that keeps its shape, so it leaves out any part from a piezoelectric strain.", "The remaining notes are on the crystal's structure and ground state.", "The gap in r²SCAN is typically 20 to 30% too narrow, by our tests."], "caution": "Some of these results are doubtful; see the notes after them.", "values": {"static_permittivity": 12.3, "electronic_permittivity": 10.3, "ionic_permittivity": 2.02, "refractive_index": 3.21, "principal_refractive_indices": [3.213, 3.215, 3.215], "birefringence": 0.003, "reflectance_below_the_gap": 0.276, "electronic_polarisability_Å3_per_formula_unit": 15.5, "static_permittivity_tensor": [[12.4, 0, 0], [0, 12.4, 0], [0, 0, 12.3]], "electronic_permittivity_tensor": [[10.3, 0, 0], [0, 10.3, 0], [0, 0, 10.3]], "born_charges_e": [{"site": "Ga1", "mean": 2.07, "tensor": [[2.1, 0, 0], [0, 2.1, 0], [0, 0, 2.01]]}, {"site": "Ga2", "mean": 2.22, "tensor": [[2.19, 0, 0], [0, 2.19, 0], [0, 0, 2.29]]}, {"site": "As", "mean": -2.01, "tensor": [[-2.01, 0, 0], [0, -2.01, 0], [0, 0, -2.02]]}, {"site": "P", "mean": -2.28}], "infrared_active_frequencies_cm-1": [74, 226, 254, 273, 342, 356], "permittivity_that_each_adds": [0.0, 0.0, 0.28, 0.52, 0.83, 0.39], "other_optical_frequencies_cm-1": [], "highest_polar_longitudinal_frequency_cm-1": 378}, "structure": {"cell": {"a": 3.93, "c": 19.261}, "sites": [["Ga", "3a", 0, 0, 0], ["Ga", "3a", 0, 0, 0.4952], ["As", "3a", 0, 0, 0.6224], ["P", "3a", 0, 0, 0.1226]], "relaxed_in": "r²SCAN", "starting_structure": "a calculated one from the Materials Project"}, "ground_state": {"method": "r²SCAN", "program": "dft", "energy_above_hull_meV_per_atom": 10, "magnetic_order": "none"}, "notes_on_the_results": {"notes": ["The k-mesh may be coarse for the vibrations. It wasn't refined further, since a small error in their forces would change the static permittivity by under 4%.", "The least direct gap is only 1.46 eV in r²SCAN, whose gaps are usually too narrow, so the electronic permittivity and the figures that follow from it may be too large. In our tests r²SCAN's ε∞ was 7% above measurement in GaAs, but 29% in Cu₂O, whose band edge has d states.", "Of the 2.02 that the ions add to the mean permittivity, 0.83 comes from the vibration at 342 cm⁻¹ (kinetic energy 72% P and 28% Ga), 0.52 from that at 273 cm⁻¹ (50% Ga and 50% As) and 0.39 from that at 356 cm⁻¹ (82% P and 18% Ga). The lowest vibration that adds 0.1 or more is at 254 cm⁻¹ (65% As and 31% Ga), and adds 0.28. The polar vibrations' mean frequency, weighted by what each adds and taken over inverse squares, is 307 cm⁻¹.", "The lowest optical vibration's kinetic energy is 65% Ga, 20% As and 15% P, and the highest one's 82% P and 18% Ga.", "The remaining notes are on the crystal's structure and ground state.", "Another structure of this formula, one from Alexandria in space group I-42d, lies 6 meV per atom below the crystal."]}, "run_times": {"this_property": ["r²SCAN DFPT Γ-point phonons, permittivity and Born charges with their ground state (4 atoms, 256 k-points, 864-point k-mesh for the density and further k-points of its own for the field's response): 1.8 min on 4 vCPUs (AMD EPYC)."]}}